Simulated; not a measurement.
{"formula": "C11H11IN2O2", "space_group": "P-1", "property": "electric field gradients and quadrupole couplings", "method": {"name": "r²SCAN+rVV10", "program": "dft", "known_error": "In our tests on 74 crystals, 83 quadrupole couplings of various elements lay typically 10% from the measured ones, and within 25% four times in five, though small ones can be far off."}, "notes": ["The gradients are for atoms at rest. Vzz is the tensor's principal value of largest size. A coupling is the size of eQVzz/h, for the isotope's tabulated quadrupole moment Q (Stone, IAEA, INDC(NDS)-0833, 2021). A site's number counts its element's sites in the structure's order.", "Spin–orbit coupling is left out, which can move the gradients at and beside I. In our tests it moved some heavy elements' by next to nothing, and Bi's in Bi₂Se₃ by over half.", "Our tests had no ²H, and no ¹⁴N in a molecule. Where water or a CH₃, NH₃ or NH₄ group turns, a measured coupling is an average, and can be far smaller.", "The remaining notes are on the crystal's structure and ground state.", "In a crystal of molecules, the gap in r²SCAN+rVV10 was typically 35 to 45% narrower than by G₀W₀ in our tests."], "caution": "Some of these results are doubtful; see the notes after them.", "values": {"sites": {"C1": {"Vzz_1e21_V_per_m2": 0.88, "asymmetry": 0.74}, "C2": {"Vzz_1e21_V_per_m2": 4.77, "asymmetry": 0.33}, "C3": {"Vzz_1e21_V_per_m2": -1.07, "asymmetry": 0.54}, "C4": {"Vzz_1e21_V_per_m2": 0.73, "asymmetry": 0.55}, "C5": {"Vzz_1e21_V_per_m2": 4.87, "asymmetry": 0.15}, "C6": {"Vzz_1e21_V_per_m2": 2.71, "asymmetry": 0.25}, "C7": {"Vzz_1e21_V_per_m2": -2.86, "asymmetry": 0.05}, "C8": {"Vzz_1e21_V_per_m2": 2.85, "asymmetry": 0.2}, "C9": {"Vzz_1e21_V_per_m2": 2.38, "asymmetry": 0.18}, "C10": {"Vzz_1e21_V_per_m2": -2.95, "asymmetry": 0.38}, "C11": {"Vzz_1e21_V_per_m2": 2.56, "asymmetry": 0.16}, "H1": {"Vzz_1e21_V_per_m2": 2.73, "asymmetry": 0.04, "isotope": "2H", "quadrupole_coupling_size_MHz": 0.189, "highest_NQR_line_MHz": 0.143}, "H2": {"Vzz_1e21_V_per_m2": 2.84, "asymmetry": 0.03, "isotope": "2H", "quadrupole_coupling_size_MHz": 0.197, "highest_NQR_line_MHz": 0.149}, "H3": {"Vzz_1e21_V_per_m2": 2.86, "asymmetry": 0.03, "isotope": "2H", "quadrupole_coupling_size_MHz": 0.197, "highest_NQR_line_MHz": 0.15}, "H4": {"Vzz_1e21_V_per_m2": 2.77, "asymmetry": 0.16, "isotope": "2H", "quadrupole_coupling_size_MHz": 0.192, "highest_NQR_line_MHz": 0.151}, "H5": {"Vzz_1e21_V_per_m2": 2.86, "asymmetry": 0.02, "isotope": "2H", "quadrupole_coupling_size_MHz": 0.198, "highest_NQR_line_MHz": 0.15}, "H6": {"Vzz_1e21_V_per_m2": 2.9, "asymmetry": 0.04, "isotope": "2H", "quadrupole_coupling_size_MHz": 0.2, "highest_NQR_line_MHz": 0.152}, "H7": {"Vzz_1e21_V_per_m2": 2.82, "asymmetry": 0.03, "isotope": "2H", "quadrupole_coupling_size_MHz": 0.195, "highest_NQR_line_MHz": 0.148}, "H8": {"Vzz_1e21_V_per_m2": 2.88, "asymmetry": 0.05, "isotope": "2H", "quadrupole_coupling_size_MHz": 0.199, "highest_NQR_line_MHz": 0.152}, "H9": {"Vzz_1e21_V_per_m2": 2.82, "asymmetry": 0.08, "isotope": "2H", "quadrupole_coupling_size_MHz": 0.195, "highest_NQR_line_MHz": 0.15}, "H10": {"Vzz_1e21_V_per_m2": 2.86, "asymmetry": 0.06, "isotope": "2H", "quadrupole_coupling_size_MHz": 0.197, "highest_NQR_line_MHz": 0.151}, "H11": {"Vzz_1e21_V_per_m2": 2.79, "asymmetry": 0.02, "isotope": "2H", "quadrupole_coupling_size_MHz": 0.193, "highest_NQR_line_MHz": 0.145}, "O1": {"Vzz_1e21_V_per_m2": -17.2, "asymmetry": 0.08, "isotope": "17O", "quadrupole_coupling_size_MHz": 10.6, "highest_NQR_line_MHz": 3.19}, "O2": {"Vzz_1e21_V_per_m2": -17.8, "asymmetry": 0.17, "isotope": "17O", "quadrupole_coupling_size_MHz": 11.0, "highest_NQR_line_MHz": 3.29}, "N1": {"Vzz_1e21_V_per_m2": 5.5, "asymmetry": 0.96, "isotope": "14N", "quadrupole_coupling_size_MHz": 2.72, "highest_NQR_line_MHz": 2.69}, "N2": {"Vzz_1e21_V_per_m2": -12.6, "asymmetry": 0.14, "isotope": "14N", "quadrupole_coupling_size_MHz": 6.22, "highest_NQR_line_MHz": 4.88}, "I": {"Vzz_1e21_V_per_m2": 108, "asymmetry": 0.06, "Vzz_axis": "towards a neighbouring C", "isotope": "127I", "quadrupole_coupling_size_MHz": 1796, "highest_NQR_line_MHz": 538}}}, "structure": {"cell": {"a": 7.917, "b": 7.768, "c": 10.94, "alpha": 90, "beta": 77.79, "gamma": 57.87}, "sites": [["C", "2i", 0.1378, 0.0815, 0.1636], ["C", "2i", 0.1669, 0.9339, 0.2568], ["C", "2i", 0.2154, 0.7284, 0.219], ["C", "2i", 0.215, 0.4768, 0.0698], ["C", "2i", 0.2373, 0.6547, 0.0885], ["C", "2i", 0.2425, 0.323, 0.4714], ["C", "2i", 0.2557, 0.4901, 0.4992], ["C", "2i", 0.2651, 0.1882, 0.5588], ["C", "2i", 0.2927, 0.5209, 0.6138], ["C", "2i", 0.3023, 0.2191, 0.6732], ["C", "2i", 0.3173, 0.3845, 0.701], ["H", "2i", 0.0296, 0.0971, 0.11], ["H", "2i", 0.0832, 0.2287, 0.2151], ["H", "2i", 0.0999, 0.4816, 0.147], ["H", "2i", 0.2023, 0.7737, 0.4436], ["H", "2i", 0.1746, 0.4786, 0.9806], ["H", "2i", 0.2109, 0.3009, 0.3833], ["H", "2i", 0.2836, 0.027, 0.0948], ["H", "2i", 0.2511, 0.0612, 0.5372], ["H", "2i", 0.3028, 0.6513, 0.6351], ["H", "2i", 0.3476, 0.4096, 0.7892], ["H", "2i", 0.3621, 0.3335, 0.0658], ["O", "2i", 0.143, 0.9892, 0.3691], ["O", "2i", 0.2738, 0.7331, -0.0022], ["N", "2i", 0.2302, 0.6323, 0.4153], ["N", "2i", 0.2356, 0.5937, 0.299], ["I", "2i", 0.3251, 0.0158, 0.8045]], "relaxed_in": "r²SCAN+rVV10", "starting_structure": "a measured one from the Crystallography Open Database"}, "ground_state": {"method": "r²SCAN+rVV10", "program": "dft", "energy_above_hull_meV_per_atom": 292, "magnetic_order": "none"}, "notes_on_the_results": {"notes": ["By Löwdin's projections, I's p orbital along the axis of Vzz holds 1.08 electrons, and the two across it 1.93 each on average. These counts move charge from anions to cations, so they compare only between sites with like neighbours, and to about 0.03 electron. In our tests such counts followed large changes of a gradient, but not always those of about 10%.", "Where the asymmetry is near 1, Vzz's sign and axis say little.", "The remaining notes are on the crystal's structure and ground state.", "Its volume ends 10% smaller than in the measured structure from which it began. The calculation leaves out thermal and zero-point expansion."]}, "run_times": {"this_property": ["r²SCAN+rVV10 single point with electric field gradients (54 atoms, 75 k-points): 13 s on 16 vCPUs (AMD EPYC).", "r²SCAN+rVV10 single point (54 atoms, 75 k-points): 37 s on 16 vCPUs (AMD EPYC).", "Together these used 13 vCPU-minutes."]}}